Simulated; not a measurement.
{"formula": "Rb2SnSi3O9", "space_group": "P6_3/m", "property": "relaxed structure and formation energy", "method": {"name": "r²SCAN", "program": "dft", "known_error": "On oxides and halides in our tests, it missed measured formation enthalpies by 0.07 eV per atom and volumes by 1% on average. Its competing phases and elements may have used any of our builds. Put on one zero, their energies agreed within 0.13 meV per atom in nine of ten, but about one magnetic run in fifty ended in another state."}, "notes": ["A learned potential took the relaxation's first steps, and DFT finished it. No distortion of lower symmetry was looked for, except any that an order of spins or orbitals brings, so the crystal may be unstable against one.", "The values with spin–orbit coupling rest on a further run, with no atom moved. All the others leave it out.", "The hull is built from a list of measured and predicted phases of these elements, in the same method. Most of those were relaxed by a learned potential and then loosely by DFT, which in a few left the potential's cell as it was.", "A label such as O1 counts that element's sites, in the structure's order.", "The formation energy is relative to bcc Rb, grey Sn, diamond Si and O₂ molecules.", "Our list of phases has no other structure of this formula, so none was compared.", "The gap in r²SCAN is typically 20 to 30% too narrow, by our tests."], "structure": {"cell": {"a": 7.002, "c": 10.079}, "sites": [["Rb", "4f", "1/3", "2/3", 0.0595], ["Sn", "2b", 0, 0, 0], ["Si", "6h", 0.3834, 0.1369, 0.25], ["O", "6h", 0.4959, 0.4073, 0.25], ["O", "12i", 0.0322, 0.7769, 0.6141]], "relaxed_in": "r²SCAN", "before_relaxation": {"source": "a measured one from the Crystallography Open Database", "space_group": "P6_3/m", "cell": {"a": 6.943, "c": 10.04}, "sites": [["Rb", "4f", "1/3", "2/3", 0.0619], ["Sn", "2b", 0, 0, 0], ["Si", "6h", 0.3874, 0.1403, 0.25], ["O", "6h", 0.5061, 0.4086, 0.25], ["O", "12i", 0.0279, 0.7754, 0.6198]]}}, "values": {"formation_energy_eV_per_atom": -2.684, "energy_above_hull_meV_per_atom": 0, "cohesive_energy_eV_per_atom": 5.64, "band_gap_eV": 4.86, "gap_is_direct": false, "least_direct_gap_eV": 5.16, "density_g_per_cm3": 4.02, "volume_Å3_per_atom": 14.26, "magnetic_order": "none", "formation_energy_with_spin_orbit_eV_per_atom": -2.682, "band_gap_with_spin_orbit_eV": 4.86, "least_direct_gap_with_spin_orbit_eV": 5.16, "dimensions_of_bonding": 3, "is_polar": false, "nearest_neighbours_Å": {"Si–O": 1.6, "Sn–O": 2.04, "Rb–O": 2.92}, "neighbours": {"Rb": "12 O at 2.92 to 3.47 Å", "Sn": "6 O at 2.04 Å [SnO₆ octahedron]", "Si": "4 O (2 at 1.60, 1 at 1.65 and 1 at 1.66 Å) [SiO₄ tetrahedron, angles 105 to 118°]", "O1": "2 Si at 1.65 and 1.66 Å (134° apart) and 4 Rb (2 at 3.22 and 2 at 3.47 Å)", "O2": "1 Si at 1.60 Å, 1 Sn at 2.04 Å (Si–O–Sn 142°) and 2 Rb at 2.92 and 3.12 Å"}, "shortest_distances_of_other_pairs_Å": {"Si–Si": 3.05, "Sn–Si": 3.45, "Rb–Si": 3.58, "Rb–Rb": 3.84}, "lowest_mixture_of_other_formulas": [{"formula": "Rb2Si2O5", "space_group": "P2_1/c", "share_of_atoms": 0.45, "formation_energy_eV_per_atom": -2.729, "structure_is_by_analogy": true}, {"formula": "Rb2SnSi6O15", "space_group": "Cc", "share_of_atoms": 0.4, "formation_energy_eV_per_atom": -2.816, "structure_is_by_analogy": true}, {"formula": "SnO2", "space_group": "P4_2/mnm", "share_of_atoms": 0.15, "formation_energy_eV_per_atom": -1.869, "structure_is_from": "the Materials Project"}], "energy_above_that_mixture_meV_per_atom": -50}, "measured": ["Measured at an unlisted temperature: a = 6.943 Å and c = 10.040 Å (Choisnet et al., Journal of Solid State Chemistry, 1973; COD 1001114). The relaxed volume is 2.1% larger. In the measured cell, the relaxed fractional coordinates put every atom within 0.07 Å of its measured place.", "Measured: volume 13.97 Å³/atom (diffraction)."], "notes_on_the_results": {"notes": ["Through its 6 O, Sn shares corners with 6 Si. Through its 4 O, Si shares corners with 2 Sn and 2 Si (Si–O–Si 134°). That count leaves out Rb.", "The relaxed crystal is itself among the listed phases, one from the Materials Project, and the Materials Project or the COD lists a sample in its space group.", "No moments survive from a start with parallel spins.", "The band gap is indirect, from M to Γ. The least direct gap lies at Γ."]}, "run_times": {"relaxation_and_ground_state": ["The learned potential PET-MAD, first guess at the structure, which DFT may not use (30 atoms): 19 s on 4 vCPUs (AMD EPYC).", "r²SCAN single point, 2 runs (30 atoms): 9 s (48 k-points, spin-polarised) and 9 s (108 k-points) on 16 vCPUs (AMD EPYC).", "r²SCAN single point (30 atoms, 18 k-points): 12 s on 4 vCPUs (AMD EPYC).", "r²SCAN relaxation (30 atoms, 48 k-points, 4 steps): 13 s on 16 vCPUs (AMD EPYC).", "r²SCAN single point with band energies, 2 runs (30 atoms, 48 k-points): 9 s (bands at 10 k-points) and 11 s (bands at 25 k-points) on 16 vCPUs (AMD EPYC).", "r²SCAN+SOC single point with band energies (30 atoms, 18 k-points, bands at 8 k-points): 23 s on 16 vCPUs (AMD EPYC).", "Together these used 22 vCPU-minutes."]}}